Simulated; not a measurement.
{"formula": "IrP3O9", "space_group": "Cc", "property": "band gap", "method": {"name": "HSE06, without phonons or spin–orbit coupling, but for the values that name the coupling", "program": "dft", "known_error": "We have no test on such crystals, and in our tests on nine compounds of Pd, Pt or Ir without moments, none an oxide, fluoride or chloride, HSE06 missed the measured gap by 0.3 eV on average, either way."}, "notes": ["If this gap lies between the filled and the empty d levels of Ir, excitations within that shell can absorb light far below it.", "The change that spin–orbit coupling makes to the gap is from HSE06 made self-consistent with it.", "Coordinates of k are in the reciprocal axes of the conventional cell.", "The remaining notes are on the crystal's structure and ground state.", "A crystal with this formula and space group has been made, but this one began from another, predicted structure, and needn't have the same arrangement of atoms."], "caution": "The crystal's structure or ground state is in some doubt; see the notes after the results.", "values": {"band_gap_eV": 4.32, "gap_type": "indirect", "valence_top_at": "zone-boundary point k = (1, 0, 0)", "conduction_bottom_at": "Γ", "least_direct_gap_eV": 4.35, "least_direct_gap_at": "zone-boundary point k = (1, 0, 0)", "band_gap_with_spin_orbit_eV": 4.19, "gap_type_with_spin_orbit": "indirect, but nearly direct", "least_direct_gap_with_spin_orbit_eV": 4.21}, "structure": {"cell": {"a": 13.112, "b": 6.528, "c": 9.347, "beta": 126.61}, "sites": [["Ir", "4a", 0, 0.2416, 0], ["P", "4a", 0.1365, 0.1012, 0.8199], ["P", "4a", 0.245, 0.4482, 0.7406], ["P", "4a", 0.3625, 0.0889, 0.6785], ["O", "4a", 0.0243, 0.1134, 0.8237], ["O", "4a", 0.1196, 0.0249, 0.1742], ["O", "4a", 0.1539, 0.417, 0.087], ["O", "4a", 0.1716, 0.3241, 0.798], ["O", "4a", 0.2623, 0.0384, 0.0056], ["O", "4a", 0.2853, 0.2893, 0.6539], ["O", "4a", 0.355, 0.4603, 0.4104], ["O", "4a", 0.3905, 0.0207, 0.3383], ["O", "4a", 0.4741, 0.1402, 0.6799]], "relaxed_in": "r²SCAN", "starting_structure": "a calculated one from the Alexandria database"}, "ground_state": {"method": "r²SCAN", "program": "dft", "energy_above_hull_meV_per_atom": 16, "band_gap_eV": 2.82, "band_gap_with_spin_orbit_eV": 2.68, "magnetic_order": "none"}, "notes_on_the_results": {"notes": ["The remaining notes are on the crystal's structure and ground state.", "The crystal lies 16 meV per atom above another structure of this formula, one from the Materials Project in space group P-1."]}, "run_times": {"this_property": ["HSE06 single point with band energies, 2 runs (26 atoms): 25 s (16 k-points, bands at 2 k-points) and 50 s (36 k-points, bands at 4 k-points) on 16 vCPUs (AMD EPYC).", "HSE06+SOC single point with band energies (26 atoms, 16 k-points, bands at 2 k-points): 2.2 min on 32 vCPUs (AMD EPYC).", "Together these used 91 vCPU-minutes."]}}